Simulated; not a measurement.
{"material": "amorphous Ta₄₂Te₅₈ oxide", "nominal_atomic_percent": {"O": 68.85, "Ta": 13.08, "Te": 18.07}, "how_its_cells_were_made": "The learned potential PET-MAD-S 1.6 cooled 6 melts of about 100 atoms (starting temperature 3600 to 4400 K) at 78 to 96 K/ps, with its pressure corrected to DFT's, to 45% of their starting temperature, and then to 300 K in a few ps. VASP, in r²SCAN+rVV10 without spin, then relaxed each glass's atoms and volume at 0 K. Springs kept the hot anions from pairing. So fast a quench leaves more disorder than a real glass has, and the composition may really crystallise or unmix.", "cells": 6, "density": {"method": "The volume that VASP's r²SCAN+rVV10 gave after the learned potential's quench.", "known_error": "It was 4% from the measured density (root mean square) in 45 oxide glasses and dense films.", "g_per_cm3": 6.26}, "thermal_conductivity": {"method": "Calculated by the harmonic theory of Allen and Feldman, in r²SCAN+rVV10 without spin, by our plane-wave PAW DFT code. That relaxed each cell's atoms again at its volume, to 0.003 eV/Å, and found its force constants by perturbation theory, at 500 eV and Γ. They were interpolated to 4×4×4 wavevectors, with the long-ranged forces of the Born charges. A mode's diffusivity sums its couplings to the others by the heat flux, and we gave that sum's delta function a Gaussian's standard deviation of 0.96 to 1.1 meV, which is four spacings of the lower half of the modes. The modes have Bose–Einstein statistics, and the structure is frozen at every temperature. Anharmonicity, the long free paths of sound waves, any electrons' heat and a film's interfaces are left out.", "known_error": "It usually reads low, and it failed its check on films. For about 55 bulk oxide glasses at room temperature, it gave a median 0.8 of the measured value, and 0.65 to 1.1 for eight in ten. About a quarter of those were measured as diffusivities, which we multiplied by our own heat capacities. For 19 oxide and nitride films the median was 0.8 too, but that range was 0.5 to 1.6, and it predicted the changes between one laboratory's films no better than assuming none. In–Zn and In–Ga–Zn oxides read 0.45 to 0.75, and no oxide of Hf or Zr could be checked. Other temperatures are nearly unchecked, and the cold values can be much lower still, as Si₃N₄'s was at 100 K.", "numerical_tests": "In tests on three to fourteen oxide cells each, other k-points, a higher cutoff or HSE06 moved the value at 300 K by under 2%. Twice the atoms moved Al₂O₃'s by 2%, and SiO₂'s by −1 ± 8%. VASP's force constants, with our own sum, agreed within 3% in two cells.", "cautions": ["Some of these results are doubtful; see the notes after them."], "at_300_k_w_per_m_k": 0.547, "its_standard_error_over_the_cells": 0.02, "by_cell_at_300_k_w_per_m_k": {"1": 0.602, "2": 0.605, "3": 0.538, "4": 0.51, "5": 0.538, "6": 0.487}, "thermal_diffusivity_at_300_k_mm2_per_s": 0.265, "by_temperature_w_per_m_k": {"100 K": 0.3, "150 K": 0.394, "200 K": 0.461, "250 K": 0.51, "300 K": 0.547, "400 K": 0.594, "500 K": 0.621, "600 K": 0.637}, "notes_on_the_results": {"cautions": ["In cell 3, some interpolated modes away from Γ are imaginary, and are left out."]}}, "minimum_thermal_conductivity": {"method": "Cahill and Pohl's formula, for comparison, with the speeds of sound from Voigt's averages of VASP's r²SCAN+rVV10 elastic constants. For those a learned potential proposed how the ions follow a strain.", "known_error": "For about 75 oxides and nitrides, the value at 300 K was a median 1.0 times the measured one, and 0.7 to 1.6 for eight in ten. Such cells' Young's moduli average about a fifth under the measured ones, so the speeds are probably a tenth low.", "longitudinal_and_transverse_speeds_km_per_s": [3.44, 1.94], "at_300_k_w_per_m_k": 0.63, "at_high_temperature_w_per_m_k": 0.66}, "thermodynamics": {"method": "Our harmonic sums over the same r²SCAN+rVV10 modes of our DFT code, at constant volume.", "known_error": "They weren't checked against measurements. They leave out anharmonicity, expansion, the glass transition and the configurational entropy.", "heat_capacity_j_per_g_k": {"100 K": 0.155, "150 K": 0.219, "200 K": 0.267, "250 K": 0.303, "300 K": 0.33, "400 K": 0.365, "500 K": 0.385, "600 K": 0.398}, "vibrational_entropy_at_300_k_j_per_k_and_mole_of_atoms": 22.5, "zero_point_energy_mev_per_atom": 66.2}, "vibrations": {"method": "Our sums over the same harmonic r²SCAN+rVV10 modes and Allen–Feldman diffusivities of our DFT code, with the cells pooled. A participation ratio is 1 where all atoms share a mode's energy equally.", "known_error": "They weren't checked against measurements. In four cells of various glasses, VASP's wavenumbers agreed within about 5 cm⁻¹ (root mean square). So small a cell describes the lowest band poorly, and overstates a localised mode's participation ratio.", "columns": ["per cent of the modes", "their mean diffusivity in mm²/s", "per cent of the conductivity at 300 K", "their mean participation ratio at Γ", "per cent of the infrared intensity at Γ, by the Born charges of every cell"], "by_wavenumber_per_cm": {"0 to 100": [13.9, 0.403, 27.5, 0.28, 1.3], "100 to 200": [19.3, 0.267, 24.4, 0.37, 6.7], "200 to 300": [16.4, 0.245, 17.7, 0.38, 14.0], "300 to 400": [13.4, 0.235, 12.5, 0.31, 14.5], "400 to 500": [10.7, 0.17, 6.3, 0.19, 12.0], "500 to 600": [6.4, 0.163, 2.9, 0.13, 17.0], "600 to 700": [8.6, 0.229, 4.6, 0.19, 21.6], "700 to 800": [5.5, 0.267, 2.7, 0.18, 8.1], "800 to 900": [3.8, 0.216, 1.2, 0.14, 3.2], "900 to 1000": [2.1, 0.089, 0.2, 0.1, 1.6], "1000 to 1100": [0.1, 0.001, 0.0, 0.04, 0.0]}}, "dielectric_response": {"method": "Perturbation theory in r²SCAN+rVV10 by our DFT code, on a shifted 2×2×2 mesh, with the ions' part from the harmonic modes at Γ. One soft mode can dominate that part in a cell, so these are medians over every cell.", "known_error": "These weren't themselves checked against measurements. In 356 oxide cells both constants were a median 2% above those of a method in VASP, whose static constant erred by about 25% against measured oxides. That one was 1.6 to 1.8 times too high for five of nine films with much La or Zr, and only 0.4 to 0.6 of the four highest measured constants, those of Nb₂O₅, SrTa₂O₆, LaLuO₃ and a bismuth borate.", "electronic_dielectric_constant": 4.35, "static_dielectric_constant": 21.6, "mean_born_charges_e": {"O": -2.39, "Ta": 6.46, "Te": 4.33}}, "run_times": ["r²SCAN+rVV10 relaxation, perturbation theory with a field and Allen–Feldman sums in our DFT code, 6 runs (96 to 103 atoms): 538 to 764 s each on 16 vCPUs (AMD EPYC)."]}